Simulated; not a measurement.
{"series": "Responses to fields and strains: Wurtzites with 12 Ga on cation sites, in a cell of 48 formula units, stress-free", "what_changes": "the host", "about": "These values are gathered from the members' own records, and the series may have further members that aren't given here. A pair of members is compared in the methods that have both. The methods disagree on it if two put it in opposite orders, each by more than any stated margin, and it's otherwise too close to tell if one is within that margin. Signs are counted likewise. A percentage is null where the mean size is within the margin. Agreement between methods doesn't show that they're right.", "quantities": [{"quantity": "the wurtzite phase's static permittivity along c", "methods_and_checks": ["DFT, for one domain at 0 K, from structures that the learned potential PET-MAD proposed. Each functional has its own relaxations. Against measurements, the static permittivity of stress-free cells in r²SCAN+rVV10 had errors of −35 to +15% (9 values) in AlN and its alloys."], "members": [{"member": "Al0.75Sc0.25N", "r²SCAN+rVV10": 12.0, "r²SCAN": 12.04, "PBEsol": 12.74, "LDA": 12.45, "HSE06": 11.81}, {"member": "Al0.67Sc0.33N", "r²SCAN+rVV10": 12.98, "r²SCAN": 12.97, "PBEsol": 13.79, "LDA": 13.57, "HSE06": 12.69}], "agreement": {"margin": 0.05, "all methods": {"on_each_member's_sign": {"agree": 2, "disagree": 0}, "on_each_pair's_order": {"agree": 1, "disagree": 0}}, "r²SCAN against r²SCAN+rVV10": {"on_each_member's_sign": {"agree": 2, "disagree": 0}, "on_each_pair's_order": {"agree": 1, "disagree": 0}, "mean_difference": 0.015, "mean_absolute_difference_as_percent_of_the_mean_size": 0.2, "mean_absolute_difference_in_changes_between_members_as_percent_of_their_mean_size": 5.1}, "PBEsol against r²SCAN+rVV10": {"on_each_member's_sign": {"agree": 2, "disagree": 0}, "on_each_pair's_order": {"agree": 1, "disagree": 0}, "mean_difference": 0.775, "mean_absolute_difference_as_percent_of_the_mean_size": 6.2, "mean_absolute_difference_in_changes_between_members_as_percent_of_their_mean_size": 7.1}, "LDA against r²SCAN+rVV10": {"on_each_member's_sign": {"agree": 2, "disagree": 0}, "on_each_pair's_order": {"agree": 1, "disagree": 0}, "mean_difference": 0.52, "mean_absolute_difference_as_percent_of_the_mean_size": 4.2, "mean_absolute_difference_in_changes_between_members_as_percent_of_their_mean_size": 14.3}, "HSE06 against r²SCAN+rVV10": {"on_each_member's_sign": {"agree": 2, "disagree": 0}, "on_each_pair's_order": {"agree": 1, "disagree": 0}, "mean_difference": -0.24, "mean_absolute_difference_as_percent_of_the_mean_size": 1.9, "mean_absolute_difference_in_changes_between_members_as_percent_of_their_mean_size": 10.2}}}, {"quantity": "the wurtzite phase's e33, in C/m²", "methods_and_checks": ["DFT, for one domain at 0 K, from structures that the learned potential PET-MAD proposed. Each functional has its own relaxations. Against measurements, the constants e of stress-free cells in r²SCAN+rVV10 had errors of −13 to +24% (14 values) in AlN and its alloys."], "members": [{"member": "Al0.75Sc0.25N", "r²SCAN+rVV10": 1.92, "r²SCAN": 1.84, "PBEsol": 1.96, "LDA": 2.07, "HSE06": 1.91}, {"member": "Al0.67Sc0.33N", "r²SCAN+rVV10": 2.21, "r²SCAN": 2.1, "PBEsol": 2.27, "LDA": 2.42, "HSE06": 2.17}], "agreement": {"margin": 0.015, "all methods": {"on_each_member's_sign": {"agree": 2, "disagree": 0}, "on_each_pair's_order": {"agree": 1, "disagree": 0}}, "r²SCAN against r²SCAN+rVV10": {"on_each_member's_sign": {"agree": 2, "disagree": 0}, "on_each_pair's_order": {"agree": 1, "disagree": 0}, "mean_difference": -0.095, "mean_absolute_difference_as_percent_of_the_mean_size": 4.6, "mean_absolute_difference_in_changes_between_members_as_percent_of_their_mean_size": 10.3}, "PBEsol against r²SCAN+rVV10": {"on_each_member's_sign": {"agree": 2, "disagree": 0}, "on_each_pair's_order": {"agree": 1, "disagree": 0}, "mean_difference": 0.05, "mean_absolute_difference_as_percent_of_the_mean_size": 2.4, "mean_absolute_difference_in_changes_between_members_as_percent_of_their_mean_size": 6.9}, "LDA against r²SCAN+rVV10": {"on_each_member's_sign": {"agree": 2, "disagree": 0}, "on_each_pair's_order": {"agree": 1, "disagree": 0}, "mean_difference": 0.18, "mean_absolute_difference_as_percent_of_the_mean_size": 8.7, "mean_absolute_difference_in_changes_between_members_as_percent_of_their_mean_size": 20.7}, "HSE06 against r²SCAN+rVV10": {"on_each_member's_sign": {"agree": 2, "disagree": 0}, "on_each_pair's_order": {"agree": 1, "disagree": 0}, "mean_difference": -0.025, "mean_absolute_difference_as_percent_of_the_mean_size": 1.2, "mean_absolute_difference_in_changes_between_members_as_percent_of_their_mean_size": 10.3}}}, {"quantity": "the wurtzite phase's d33 with its plane clamped, in pm/V", "methods_and_checks": ["DFT, for one domain at 0 K, from structures that the learned potential PET-MAD proposed. Each functional has its own relaxations. Against measurements, the constants d of stress-free cells in r²SCAN+rVV10 had errors of −22 to +28% (9 values) in AlN and its alloys."], "members": [{"member": "Al0.75Sc0.25N", "r²SCAN+rVV10": 7.3, "r²SCAN": 6.95, "PBEsol": 8.06, "LDA": 8.21, "HSE06": 7.25}, {"member": "Al0.67Sc0.33N", "r²SCAN+rVV10": 10.03, "r²SCAN": 9.38, "PBEsol": 11.16, "LDA": 11.73, "HSE06": 9.72}], "agreement": {"margin": 0.05, "all methods": {"on_each_member's_sign": {"agree": 2, "disagree": 0}, "on_each_pair's_order": {"agree": 1, "disagree": 0}}, "r²SCAN against r²SCAN+rVV10": {"on_each_member's_sign": {"agree": 2, "disagree": 0}, "on_each_pair's_order": {"agree": 1, "disagree": 0}, "mean_difference": -0.5, "mean_absolute_difference_as_percent_of_the_mean_size": 5.8, "mean_absolute_difference_in_changes_between_members_as_percent_of_their_mean_size": 11.0}, "PBEsol against r²SCAN+rVV10": {"on_each_member's_sign": {"agree": 2, "disagree": 0}, "on_each_pair's_order": {"agree": 1, "disagree": 0}, "mean_difference": 0.945, "mean_absolute_difference_as_percent_of_the_mean_size": 10.9, "mean_absolute_difference_in_changes_between_members_as_percent_of_their_mean_size": 13.6}, "LDA against r²SCAN+rVV10": {"on_each_member's_sign": {"agree": 2, "disagree": 0}, "on_each_pair's_order": {"agree": 1, "disagree": 0}, "mean_difference": 1.31, "mean_absolute_difference_as_percent_of_the_mean_size": 15.1, "mean_absolute_difference_in_changes_between_members_as_percent_of_their_mean_size": 28.9}, "HSE06 against r²SCAN+rVV10": {"on_each_member's_sign": {"agree": 2, "disagree": 0}, "on_each_pair's_order": {"agree": 1, "disagree": 0}, "mean_difference": -0.18, "mean_absolute_difference_as_percent_of_the_mean_size": 2.1, "mean_absolute_difference_in_changes_between_members_as_percent_of_their_mean_size": 9.5}}}, {"quantity": "the wurtzite phase's thickness coupling kt², in %", "methods_and_checks": ["DFT, for one domain at 0 K, from structures that the learned potential PET-MAD proposed. Each functional has its own relaxations. Against measurements, the coupling of stress-free cells in r²SCAN+rVV10 had errors of −4 to +94% (7 values) in AlN and its alloys."], "members": [{"member": "Al0.75Sc0.25N", "r²SCAN+rVV10": 11.7, "r²SCAN": 10.7, "PBEsol": 12.3, "LDA": 13.4, "HSE06": 11.7}, {"member": "Al0.67Sc0.33N", "r²SCAN+rVV10": 16.2, "r²SCAN": 14.6, "PBEsol": 17.2, "LDA": 19.1, "HSE06": 15.8}], "agreement": {"margin": 0.15, "all methods": {"on_each_member's_sign": {"agree": 2, "disagree": 0}, "on_each_pair's_order": {"agree": 1, "disagree": 0}}, "r²SCAN against r²SCAN+rVV10": {"on_each_member's_sign": {"agree": 2, "disagree": 0}, "on_each_pair's_order": {"agree": 1, "disagree": 0}, "mean_difference": -1.3, "mean_absolute_difference_as_percent_of_the_mean_size": 9.3, "mean_absolute_difference_in_changes_between_members_as_percent_of_their_mean_size": 13.3}, "PBEsol against r²SCAN+rVV10": {"on_each_member's_sign": {"agree": 2, "disagree": 0}, "on_each_pair's_order": {"agree": 1, "disagree": 0}, "mean_difference": 0.8, "mean_absolute_difference_as_percent_of_the_mean_size": 5.7, "mean_absolute_difference_in_changes_between_members_as_percent_of_their_mean_size": 8.9}, "LDA against r²SCAN+rVV10": {"on_each_member's_sign": {"agree": 2, "disagree": 0}, "on_each_pair's_order": {"agree": 1, "disagree": 0}, "mean_difference": 2.3, "mean_absolute_difference_as_percent_of_the_mean_size": 16.5, "mean_absolute_difference_in_changes_between_members_as_percent_of_their_mean_size": 26.7}, "HSE06 against r²SCAN+rVV10": {"on_each_member's_sign": {"agree": 2, "disagree": 0}, "on_each_pair's_order": {"agree": 1, "disagree": 0}, "mean_difference": -0.2, "mean_absolute_difference_as_percent_of_the_mean_size": 1.4, "mean_absolute_difference_in_changes_between_members_as_percent_of_their_mean_size": 8.9}}}, {"quantity": "the wurtzite phase's C33, in GPa", "methods_and_checks": ["DFT, for one domain at 0 K, from structures that the learned potential PET-MAD proposed. Each functional has its own relaxations. Against measurements, the stiffness of stress-free cells in r²SCAN+rVV10 had errors of −16 to +14% (19 values) in AlN and its alloys."], "members": [{"member": "Al0.75Sc0.25N", "r²SCAN+rVV10": 263.0, "r²SCAN": 265.0, "PBEsol": 243.0, "LDA": 252.0, "HSE06": 263.0}, {"member": "Al0.67Sc0.33N", "r²SCAN+rVV10": 221.0, "r²SCAN": 224.0, "PBEsol": 203.0, "LDA": 207.0, "HSE06": 223.0}], "agreement": {"margin": 1.5, "all methods": {"on_each_member's_sign": {"agree": 2, "disagree": 0}, "on_each_pair's_order": {"agree": 1, "disagree": 0}}, "r²SCAN against r²SCAN+rVV10": {"on_each_member's_sign": {"agree": 2, "disagree": 0}, "on_each_pair's_order": {"agree": 1, "disagree": 0}, "mean_difference": 2.5, "mean_absolute_difference_as_percent_of_the_mean_size": 1.0, "mean_absolute_difference_in_changes_between_members_as_percent_of_their_mean_size": 2.4}, "PBEsol against r²SCAN+rVV10": {"on_each_member's_sign": {"agree": 2, "disagree": 0}, "on_each_pair's_order": {"agree": 1, "disagree": 0}, "mean_difference": -19.0, "mean_absolute_difference_as_percent_of_the_mean_size": 7.9, "mean_absolute_difference_in_changes_between_members_as_percent_of_their_mean_size": 4.8}, "LDA against r²SCAN+rVV10": {"on_each_member's_sign": {"agree": 2, "disagree": 0}, "on_each_pair's_order": {"agree": 1, "disagree": 0}, "mean_difference": -12.5, "mean_absolute_difference_as_percent_of_the_mean_size": 5.2, "mean_absolute_difference_in_changes_between_members_as_percent_of_their_mean_size": 7.1}, "HSE06 against r²SCAN+rVV10": {"on_each_member's_sign": {"agree": 2, "disagree": 0}, "on_each_pair's_order": {"agree": 1, "disagree": 0}, "mean_difference": 1.0, "mean_absolute_difference_as_percent_of_the_mean_size": 0.4, "mean_absolute_difference_in_changes_between_members_as_percent_of_their_mean_size": 4.8}}}]}